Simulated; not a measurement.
{"formula": "NbSn2", "space_group": "Fddd", "property": "relaxed structure and formation energy", "method": {"name": "r²SCAN", "program": "dft", "known_error": "On alloys and other crystals with few anions or none in our tests, it missed measured formation enthalpies by 0.05 eV per atom and volumes by 1.5% on average."}, "notes": ["A learned potential took the relaxation's first steps, and DFT finished it. No distortion of lower symmetry was looked for, except any that an order of spins or orbitals brings, so the crystal may be unstable against one.", "The values with spin–orbit coupling rest on a further run, with no atom moved. All the others leave it out.", "The hull is built from a list of measured and predicted phases of these elements, in the same method. Most of those were relaxed by a learned potential and then loosely by DFT, which in a few left the potential's cell as it was.", "In our tests the cohesive energies of 22 transition metals missed by 0.4 eV per atom on average, and a compound carries its elements' errors in proportion.", "The states at the Fermi level are averaged over about 0.1 eV.", "A label such as Sn1 counts that element's sites, in the structure's order.", "The formation energy is relative to bcc Nb and grey Sn.", "r²SCAN puts grey tin, the reference for Sn, about 0.1 eV per atom too far below white tin, the metal (against the real difference in Mehl et al., arXiv:2010.07168). So a metal's formation energy can be about 0.1 eV too high for each Sn atom, as our fit to measured intermetallics also finds, with a wide scatter. That changes its energy above the hull only where elemental Sn is a competing phase."], "values": {"formation_energy_eV_per_atom": -0.114, "energy_above_hull_meV_per_atom": 0, "cohesive_energy_eV_per_atom": 4.43, "band_gap_eV": 0.0, "states_at_fermi_level_per_eV_per_atom": 0.54, "unenhanced_sommerfeld_coefficient_mJ_per_K2_per_mol_of_atoms": 1.26, "density_g_per_cm3": 8.12, "volume_Å3_per_atom": 22.53, "magnetic_order": "none", "formation_energy_with_spin_orbit_eV_per_atom": -0.113, "band_gap_with_spin_orbit_eV": 0.0, "states_at_fermi_level_with_spin_orbit_per_eV_per_atom": 0.53, "dimensions_of_bonding": 3, "is_polar": false, "nearest_neighbours_Å": {"Nb–Nb": 2.85, "Nb–Sn": 2.87}, "neighbours": {"Nb": "2 Nb at 2.85 Å and 8 Sn at 2.87 to 2.98 Å", "Sn1": "4 Nb (2 at 2.87 and 2 at 2.96 Å) and 11 Sn at 3.28 to 3.66 Å", "Sn2": "4 Nb (2 at 2.95 and 2 at 2.98 Å) and 11 Sn at 3.18 to 3.66 Å"}, "lowest_mixture_of_other_formulas": [{"formula": "Nb6Sn5", "space_group": "Immm", "share_of_atoms": 0.611, "formation_energy_eV_per_atom": -0.183, "structure_is_from": "the Materials Project"}, {"formula": "Sn", "share_of_atoms": 0.389}], "energy_above_that_mixture_meV_per_atom": -2}, "measured": ["Measured at an unlisted temperature: a = 5.626 Å, b = 9.874 Å and c = 19.116 Å (Wölpl and Jeitschko, Journal of Alloys and Compounds 210, 185, 1994; COD 1528219). The relaxed volume is 1.8% larger. In the measured cell, the relaxed fractional coordinates put every atom within 0.01 Å of its measured place.", "The measured superconducting critical temperature is 2.68 K (quoted by Marz et al., arXiv:1006.3124, 2010).", "Measured: band gap 0 eV (a metal, no gap).", "Measured: density 8.08 g/cm³.", "Measured: volume 22.19 Å³/atom (diffraction).", "Measured: volume 22.12 Å³/atom (diffraction)."], "structure": {"origin_choice": 2, "cell": {"a": 5.701, "b": 9.873, "c": 19.209}, "sites": [["Nb", "16g", 0.125, 0.125, 0.2523], ["Sn", "16f", 0.125, 0.2932, 0.125], ["Sn", "16g", 0.125, 0.125, 0.5422]], "relaxed_in": "r²SCAN", "before_relaxation": {"source": "a measured one from the Crystallography Open Database", "space_group": "Fddd", "origin_choice": 2, "cell": {"a": 5.626, "b": 9.874, "c": 19.116}, "sites": [["Nb", "16g", 0.125, 0.125, 0.2518], ["Sn", "16f", 0.125, 0.294, 0.125], ["Sn", "16g", 0.125, 0.125, 0.5425]]}}, "notes_on_the_results": {"notes": ["Only estimates put some other structures of this formula higher, so one may still be lower. They rest on stored DFT results in the DFT code's r²SCAN+rVV10, shifted by a fit to the scale of the DFT code's r²SCAN. Only the shift depends on structures that a learned potential relaxed. The nearest are in space groups P6_422 and P6_222, and are estimated to lie about 30 and 30 meV per atom higher.", "The relaxed crystal is itself among the listed phases, one from the Materials Project, and the Materials Project or the COD lists a sample in its space group.", "No lower state came from starting with parallel or opposed spins."]}, "run_times": {"relaxation_and_ground_state": ["r²SCAN single point, 8 runs (12 atoms): from 10 s (120 k-points, light settings) to 1.9 min (135 k-points, spin-polarised, light settings) on 4 vCPUs, summing to 6.8 min.", "r²SCAN single point, 4 runs: from 11 s (12 atoms, 324 k-points) to 53 s (24 atoms, 60 k-points, spin-polarised, light settings) on 16 vCPUs, summing to 2.4 min.", "r²SCAN relaxation, 2 runs (12 atoms, 189 k-points, spin-polarised, 5 steps): 2.4 min each on 16 vCPUs (Intel Xeon).", "r²SCAN single point with band energies (12 atoms, 189 k-points, bands at 147 k-points): 15 s on 16 vCPUs (AMD EPYC).", "r²SCAN single point with density of states (12 atoms, 75 k-points, 600-point k-mesh for the density of states): 8 s on 16 vCPUs (AMD EPYC).", "r²SCAN+SOC single point with density of states (12 atoms, 75 k-points, 600-point k-mesh for the density of states): 2.1 min on 16 vCPUs (AMD EPYC).", "Together these used 3.0 vCPU-hours."]}}